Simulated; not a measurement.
{"formula": "ZrNiZnIn", "space_group": "F-43m", "property": "optical response and colour of a metal", "method": {"name": "r²SCAN", "program": "dft", "known_error": "In our tests on 21 metals, its reflectance near 633 nm missed the measured one by 4 percentage points in the median, but by 19 to 28 in copper, TiN and AuAl₂, and in an earlier test by 38 in VN."}, "notes": ["The spectrum is that of independent particles, without local fields or spin–orbit coupling. The free electrons' damping isn't calculated, but taken as 0.1 eV. The transitions between bands are smeared by 0.1 eV, and their lifetimes, which would smooth peaks and dips, are left out.", "A reflectance is a flat surface's at normal incidence, and the colour is that of its mirror reflection in daylight. They and ε are means over polarisations. The film is free-standing and has that mean ε, and the sunlight is AM1.5G. The sphere is far smaller than the wavelength, and a value for a range is a mean over photon energy. The dip is the lowest clear local minimum from 390 to 750 nm, and its place is only rough.", "The lowest plasmon is taken as the first energy at which ε₁ rises through zero with an ε₂ under 2, or under 5 if that zero is sharp. The strongest peak of energy loss can lie far higher. Over 8 eV ε₁ often grazes zero, so the plasmon can be many eV wide, and another zero could have counted. Its energy hasn't been tested against measurement."], "structure": {"cell": {"a": 6.406}, "sites": [["Zr", "4a", 0, 0, 0], ["Ni", "4c", 0.25, 0.25, 0.25], ["Zn", "4d", 0.75, 0.75, 0.75], ["In", "4b", 0.5, 0.5, 0.5]], "relaxed_in": "r²SCAN", "starting_structure": "a calculated one from the Alexandria database"}, "values": {"unscreened_plasma_energy_of_free_electrons_eV": 4.85, "lowest_plasmon_eV": 13.98, "interband_onset_eV": 0.6, "reflectance_percent": {"450 nm": 48, "550 nm": 44, "633 nm": 43, "650 nm": 45}, "permittivity_at_633_nm": {"ε1": 5.0, "ε2": 14}, "dip_in_reflectance": {"wavelength_nm": 600, "reflectance_percent": 42}, "interband_ε2": {"0.5 eV": 0.44, "0.75 eV": 2.1, "1 eV": 14, "1.25 eV": 25, "1.5 eV": 27, "2 eV": 14, "3 eV": 20, "5 eV": 9.6}, "colour_CIELAB": {"L*": 72, "a*": 0, "b*": -4, "C*": 4}, "sunlight_absorbed_by_an_opaque_piece_percent": 48, "daylight_through_a_10_nm_film_percent": 28, "absorption_of_a_small_sphere_in_water_um2_per_um3": {"400 to 700 nm": 11, "700 to 1350 nm": 5.0}, "mean_interband_ε2_from_800_to_2500_nm": 14}, "ground_state": {"method": "r²SCAN", "program": "dft", "energy_above_hull_meV_per_atom": 81, "magnetic_order": "none"}, "notes_on_the_results": {"notes": ["The mean ε₁ first rises through zero at 0.82 eV, but with an ε₂ of 7.6 that is too damped to count as a plasmon. The lowest zero that is sharp, or has little loss, is the plasmon at 13.98 eV.", "Up to 8 eV, the mean ε₂ of the transitions between bands has local peaks of 28 at 1.4 eV, 21 at 3.4 eV and 16 at 4.2 eV. It first reaches 1 at 0.60 eV. A clear window, in which it stays under 1 just above the plasmon, is looked for only where the plasmon lies under 5 eV.", "Between 0.5 and 5 eV, a small sphere of it in water absorbs with its most prominent peak at 0.80 eV, where its cross-section for each volume is 12 μm² per μm³ and ε is −3.1 + 7.3i. By 5 eV that cross-section has risen further, to 56. The sphere's plasmon needs ε₁ near −3.5 and a small ε₂."]}, "run_times": {"this_property": ["r²SCAN single point with independent-particle optics (4 atoms, 1,024 k-points, 59 bands, k·p interpolation between the k-points): 28 s on 4 vCPUs (AMD EPYC)."]}}